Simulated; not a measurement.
{"formula": "Cu2GaAlO4", "space_group": "P-3m1", "property": "shifts of the vibrations at Γ with pressure", "method": {"name": "harmonic modes at Γ, from force constants by perturbation theory in r²SCAN, in cells with 2% less and more volume, with the shape and atoms relaxed", "program": "The DFT code, with our own scripts for the modes and their slopes", "known_error": "In our tests on 14 insulators without moments, half of 62 measured slopes, all under 10 cm⁻¹ per GPa, were met within 0.4, and nine in ten within 1.1."}, "notes": ["A Grüneisen parameter is −d ln ν/d ln V, and a slope is that times the frequency over the bulk modulus, both at zero pressure and 0 K.", "In our tests, two codes' Grüneisen parameters differed by up to 0.15 for lines above 170 cm⁻¹, and mostly by up to 0.4 for those from 90 to 150, and none under 90 was compared. For a line near 90 cm⁻¹ that pressure softens fast, they were −5.9 and −4.4.", "Polar modes are taken at their transverse frequencies.", "The remaining notes are on the crystal's structure and ground state.", "r²SCAN binds monovalent Cu in oxides too weakly against divalent Cu and the metal, by about 0.1 eV for each Cu atom in our test against measurement. So it makes Cu₂O unstable against CuO and Cu, though the real one is stable.", "r²SCAN puts Cu's and Ag's filled d levels too high, so such a compound's gap is typically 0.8 to 1.5 eV too narrow, and can close."], "structure": {"cell": {"a": 2.905, "c": 11.375}, "sites": [["Cu", "2d", "1/3", "2/3", 0.2534], ["Ga", "1a", 0, 0, 0], ["Al", "1b", 0, 0, 0.5], ["O", "2d", "1/3", "2/3", 0.0905], ["O", "2d", "1/3", "2/3", 0.4167]], "relaxed_in": "r²SCAN", "starting_structure": "a calculated one from the Open Quantum Materials Database"}, "values": {"highest_mode_slope_cm-1_per_GPa": 4.8, "highest_mode_gruneisen_parameter": 1.05, "least_gruneisen_parameter_of_modes_from_50_cm-1": -1.8, "modes": [{"frequency_cm-1": 64, "symmetry": "Eu", "allowed_in": "infrared", "gruneisen_parameter": -1.8, "slope_cm-1_per_GPa": -0.7, "kinetic_energy_and_motion": "O 38%, Ga 37%, Al 21%"}, {"frequency_cm-1": 106, "symmetry": "Eg", "allowed_in": "Raman", "gruneisen_parameter": -0.3, "slope_cm-1_per_GPa": -0.2, "kinetic_energy_and_motion": "Cu 99%"}, {"frequency_cm-1": 147, "symmetry": "Eu", "allowed_in": "infrared", "gruneisen_parameter": -0.3, "slope_cm-1_per_GPa": -0.3, "kinetic_energy_and_motion": "Cu 52%, Al 20%, O 17%"}, {"frequency_cm-1": 264, "symmetry": "A1g", "allowed_in": "Raman", "gruneisen_parameter": 1.2, "slope_cm-1_per_GPa": 1.8, "kinetic_energy_and_motion": "Cu 90%"}, {"frequency_cm-1": 271, "symmetry": "A2u", "allowed_in": "infrared", "gruneisen_parameter": 1.28, "slope_cm-1_per_GPa": 2.0, "kinetic_energy_and_motion": "Ga 56%, O 19%, Al 16%"}, {"frequency_cm-1": 387, "symmetry": "Eg", "allowed_in": "Raman", "gruneisen_parameter": 1.08, "slope_cm-1_per_GPa": 2.4, "kinetic_energy_and_motion": "O 100%"}, {"frequency_cm-1": 399, "symmetry": "Eu", "allowed_in": "infrared", "gruneisen_parameter": 1.65, "slope_cm-1_per_GPa": 3.8, "kinetic_energy_and_motion": "O 72%, Ga 26%"}, {"frequency_cm-1": 425, "symmetry": "Eg", "allowed_in": "Raman", "gruneisen_parameter": 1.14, "slope_cm-1_per_GPa": 2.8, "kinetic_energy_and_motion": "O 99%; stretches Al–O"}, {"frequency_cm-1": 425, "symmetry": "A2u", "allowed_in": "infrared", "gruneisen_parameter": 1.23, "slope_cm-1_per_GPa": 3.0, "kinetic_energy_and_motion": "Al 41%, Cu 39%"}, {"frequency_cm-1": 468, "symmetry": "Eu", "allowed_in": "infrared", "gruneisen_parameter": 2.1, "slope_cm-1_per_GPa": 5.7, "kinetic_energy_and_motion": "O 51%, Al 49%; stretches Al–O"}, {"frequency_cm-1": 645, "symmetry": "A2u", "allowed_in": "infrared", "gruneisen_parameter": 1.45, "slope_cm-1_per_GPa": 5.4, "kinetic_energy_and_motion": "O 78%; stretches Cu–O"}, {"frequency_cm-1": 746, "symmetry": "A1g", "allowed_in": "Raman", "gruneisen_parameter": 1.14, "slope_cm-1_per_GPa": 4.9, "kinetic_energy_and_motion": "O 99%; stretches Cu–O"}, {"frequency_cm-1": 791, "symmetry": "A1g", "allowed_in": "Raman", "gruneisen_parameter": 1.14, "slope_cm-1_per_GPa": 5.2, "kinetic_energy_and_motion": "O 91%; stretches Cu–O"}, {"frequency_cm-1": 794, "symmetry": "A2u", "allowed_in": "infrared", "gruneisen_parameter": 1.05, "slope_cm-1_per_GPa": 4.8, "kinetic_energy_and_motion": "O 69%, Al 27%; stretches Al–O and Cu–O"}], "bulk_modulus_GPa": 173, "percent_change_of_axes_for_1_percent_of_volume": {"a": 0.42, "c": 0.16}}, "ground_state": {"method": "r²SCAN", "program": "dft", "energy_above_hull_meV_per_atom": 10, "magnetic_order": "none"}, "notes_on_the_results": {"notes": ["A separate calculation of its harmonic spectrum, by frozen waves, found no imaginary mode at its own wavevectors."]}, "run_times": {"this_property": ["r²SCAN relaxation in a fixed cell, 5 runs (8 atoms, 676 k-points): from 6 s (1 step) to 12 s (3 steps) on 16 vCPUs (AMD EPYC), summing to 40 s.", "r²SCAN DFPT Γ-point phonons with their ground state, 3 runs (8 atoms, 225 k-points): 11 to 18 s each on 16 vCPUs (AMD EPYC), summing to 43 s.", "Together these used 22 vCPU-minutes."]}}